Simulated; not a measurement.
{"title": "Diffusion of Mg through V₂AlC, by Al vacancies", "series": ["Guests in V₂AlC, on the Al site", "Mg in conducting carbides, on a metal's site"], "method": "Plane-wave PAW DFT in our DFT code, in a neutral periodic cell of the ideal crystal, of fixed size, at 0 K, with no zero-point energy or spin–orbit coupling. The learned potential PET-OMat-S 1.0 proposed starting structures, and gives none of the values. r²SCAN relaxed them with quicker settings: a 2×2×2 k-mesh, a smearing of 0.2 eV, coarser grids, larger cores for a host's late metals, and plane waves that fade out around 390 eV. r²SCAN's energies are single points at those structures, on a 6×6×5 mesh (interpolated from a coarser one) with that cutoff at 390 eV and a search for lower electronic and magnetic states, and are extrapolated from a smearing of 0.1 eV to none. PBEsol, RPBE and optB86b-vdW gave single points on the coarse mesh, with spin only where r²SCAN has moments and with those structures stretched to each one's own lattice, and take r²SCAN's correction for the mesh.", "search": "The potential found 8 forms and tried 32 paths between them. r²SCAN then made 9 relaxations, screened the saddles that could matter by single points, and made 4 climbing-image elastic bands, from bent starts. No saddle's vibrations were calculated. The search allows one vacancy, within 5.7 Å of the guest, and at most one host atom on a wrong site, so it leaves out clusters of vacancies. This is diffusion through the perfect lattice, while in a real film grain boundaries are often much faster.", "definitions": "The migration barrier is the highest saddle of the lowest path found on which the guest can travel without end, over the defect's lowest form. The pair has to travel as a whole, so the vacancy must also get round the guest, or leave it and come back. A binding energy is positive where the two attract. The activation energies are the highest saddle over the lone guest on its site, with and without the cost of making the vacancy, and hold at low temperature while few guests are paired. But where a vacancy costs less than the binding energy, most guests on these sites are paired in equilibrium, so the one with equilibrium vacancies counts from the pair, and equals the migration barrier. Clusters aren't allowed for. A guest that prefers another sort of site has to pay that difference too. A removed host atom joins its own pure element (body-centred cubic V; face-centred cubic Al; diamond), so energies for different sites aren't for one equilibrium. A relaxation volume is by how much the defect would swell the crystal at a fixed shape (which the bulk modulus also assumes), and directions are on the conventional cell's three axes.", "known_errors": "Against measurements, the main method's activation energies with equilibrium vacancies, taken at a pure element's chemical potential or midway between the two and not at these records' narrower limits, were 51% off on average (2.25 eV, and at worst 101% too high, for Mo in MoSi₂) for 10 cases in TiC, ZrC, NbC, NiAl, MoSi₂, TiSi₂, CoSi₂ and TiN, and 9 were too high. That misses our mark for the values. The other functionals erred alike. The cell's size and the search's limits explain a part. The rest, which wasn't tested, is probably that real samples are off stoichiometry, and diffuse by clusters of defects or along boundaries. So diffusion in a real film may be many decades faster. The barrier wasn't checked apart from the other terms. In tests, a final mesh 1.6 times as dense moved 9 barriers by 0.01 eV on average (0.4% of their size, and 0.03 eV at most), and 21 vacancies' formation energies by 0.03 eV on average (1.4% of their size, and 0.13 eV at most). Cells of twice the size moved 14 barriers by 0.09 eV on average (3.0% of their size, and 0.39 eV at most), and 12 vacancies' formation energies by 0.07 eV on average (2.3% of their size, and 0.29 eV at most). VASP in our DFT code's place moved 7 barriers by 0.01 eV on average (0.3% of their size, and 0.02 eV at most), and 4 vacancies' formation energies by 0.01 eV on average (0.3% of their size, and 0.02 eV at most). The search can miss a lower path or form. Of 53 routes that a test searched again, twice as hard and with other potentials, 4 ended with a saddle or a resting form over 0.1 eV lower, and 2 with one that much higher, by up to 23% of the barrier. Binding energies are less sure in proportion. The denser mesh moved 7 of them by 0.03 eV on average (9% of their size, and 0.06 eV at most), and the larger cells moved 10 by 0.04 eV (10%, and 0.14 eV at most).", "host": {"name": "V₂AlC", "structure": "layered MAX phase", "space_group": "P6_3/mmc (194)", "r²SCAN lattice constants, Å": [2.886, 2.886, 13.119], "r²SCAN bulk modulus, GPa": 185, "supercell": "128 sites, at least 11.54 Å from their images", "formation energy, eV per atom": {"r²SCAN": -0.62, "PBEsol": -0.58, "RPBE": -0.56, "optB86b-vdW": -0.57}}, "values": {"migration barrier, eV": {"r²SCAN": 0.92, "PBEsol": 0.85, "RPBE": 0.8, "optB86b-vdW": 0.82}, "vacancy's formation energy, eV": {"against pure Al": {"r²SCAN": 2.98, "PBEsol": 2.94, "RPBE": 2.66, "optB86b-vdW": 2.86}}, "activation energy with equilibrium vacancies, eV": {"against pure Al": {"r²SCAN": 3.94, "PBEsol": 3.83, "RPBE": 3.5, "optB86b-vdW": 3.72}}, "binding energy of the lowest pair, eV": {"r²SCAN": -0.05, "PBEsol": -0.04, "RPBE": -0.04, "optB86b-vdW": -0.04}, "activation energy at a fixed concentration of vacancies, eV": {"r²SCAN": 0.96, "PBEsol": 0.89, "RPBE": 0.84, "optB86b-vdW": 0.86}, "r²SCAN binding energy of a pair 5.0 Å apart, eV": -0.05, "the path's highest hop that moves the guest": {"in which": "the guest moves 2.7 Å", "its top over the lowest pair, eV": {"r²SCAN": 0.88, "PBEsol": 0.79, "RPBE": 0.75, "optB86b-vdW": 0.78}}, "directions": "That barrier is for travel within the (0 0 1) plane or any equivalent. No way in all three dimensions was established. A vacancy that goes further than 5.7 Å from the guest wasn't tried, and might open more directions at that barrier.", "agreement": "r²SCAN, PBEsol, RPBE and optB86b-vdW put the migration barrier from 0.80 to 0.92 eV, a spread of 13% of r²SCAN's value."}, "rates": {"about": "Each is log₁₀ of a rate in s⁻¹, as ν exp(−E/kT) with that functional's energy. ν is 4.6 THz, the frequency in a sine-shaped well of the limiting hop's r²SCAN height, length and mass. That leaves out the entropy and the number of equivalent hops, which can add two or more decades, and an error of 0.1 eV is 0.75 decades at 400 °C.", "one pair's passages over the highest saddle": {"100 °C": {"r²SCAN": 0.3, "PBEsol": 1.2, "RPBE": 1.8, "optB86b-vdW": 1.6}, "400 °C": {"r²SCAN": 5.8, "PBEsol": 6.3, "RPBE": 6.7, "optB86b-vdW": 6.5}, "800 °C": {"r²SCAN": 8.4, "PBEsol": 8.7, "RPBE": 8.9, "optB86b-vdW": 8.8}}}, "the lowest form, in r²SCAN": {"form": "The guest is on a site of Al, 0.02 Å from its centre. Empty site: Al (5.0 Å from the guest).", "guest's nearest atoms' distances, Å": {"V": [2.75, 2.75, 2.77, 2.77, 2.77, 2.77], "Al": [2.88, 2.88, 2.91, 2.91, 2.91, 2.91]}, "guest's moment, μB": 0.0, "relaxation volume, Å³": 3.1, "atoms around the guest (x y z from it, Å)": "V 1.45 0.84 -2.19; V 1.45 0.84 2.19; V -0.01 -1.69 -2.19; V -1.47 0.83 2.19; V -0.01 -1.69 2.19; V -1.47 0.83 -2.19; Al 1.42 -2.51 0.00; Al -1.47 2.48 0.00; Al -1.45 -2.52 0.00; Al -2.91 0.01 0.00; Al 2.91 0.07 0.00; Al 1.52 2.49 0.00"}, "the highest saddle, in r²SCAN": {"on a hop in which": "an atom of Al moves 2.76 Å", "that atom's nearest atoms' distances, Å": {"Al": [2.49, 2.7], "V": [2.52, 2.53, 2.89, 2.9, 2.92, 2.93]}, "guest's nearest atoms' distances, Å": {"V": [2.73, 2.73, 2.77, 2.77, 2.82, 2.82], "Al": [2.83, 2.85, 2.91, 2.92, 2.94]}, "guest's moment, μB": 0.0, "relaxation volume, Å³": 5.2, "atoms around the guest (x y z from it, Å)": "V 1.42 0.75 2.20; V 1.42 0.75 -2.20; V -1.51 0.75 -2.19; V -1.51 0.75 2.19; V -0.04 -1.78 2.19; V -0.04 -1.78 -2.19; Al 2.83 -0.04 0.00; Al -1.44 2.46 0.00; Al -1.43 -2.53 0.00; Al -2.92 -0.07 0.00; Al 1.41 -2.58 0.00"}, "path": {"about": "Energies here are r²SCAN's with the quicker settings, over form A, which is the lowest with the final ones. These hops can be repeated without end, and each round advances the guest by 2.5 Å along [1 -1 0] on average.", "forms": {"A": {"energy, eV": 0.0, "form": "The guest is on a site of Al, 0.02 Å from its centre. Empty site: Al (5.0 Å from the guest)."}, "B": {"energy, eV": 0.09, "form": "The guest is on a site of Al, 0.09 Å from its centre. Empty site: Al (2.8 Å from the guest)."}, "C": {"energy, eV": 0.01, "form": "The guest is on a site of Al, 0.01 Å from its centre. Empty site: Al (5.0 Å from the guest)."}}, "hops": [{"from": "A", "to": "B", "in which": "an atom of Al moves 2.73 Å", "top, eV": 0.82}, {"from": "B", "to": "C", "in which": "an atom of Al moves 2.76 Å", "top, eV": 0.91}, {"from": "C", "to": "B", "in which": "an atom of Al moves 2.76 Å", "top, eV": 0.91}, {"from": "B", "to": "B", "in which": "the guest moves 2.7 Å", "top, eV": 0.87}, {"from": "B", "to": "A", "in which": "an atom of Al moves 2.73 Å", "top, eV": 0.82}]}, "run_times": ["r²SCAN relaxation of the perfect supercell, in our DFT code (128 atoms): 65 s on 16 vCPUs (AMD EPYC).", "r²SCAN single points at the full cutoff, on the fine mesh with a search for lower electronic states, and on the coarse mesh, in our DFT code, 2 runs (127 to 128 atoms): 809 to 1,558 s each on 16 vCPUs (AMD EPYC).", "single points in PBEsol, RPBE, optB86b-vdW, in our DFT code, 2 runs (127 to 128 atoms): 161 to 207 s each on 8 vCPUs (AMD EPYC).", "relaxations of a reference crystal or molecule in each functional, in our DFT code, 10 runs (1 to 8 atoms): 4 to 51 s each on 8 vCPUs (AMD EPYC, Intel Xeon).", "a search for forms and paths with the learned potential PET-OMat-S 1.0, which only proposes structures (127 atoms): 242 s on 8 vCPUs (Intel Xeon).", "a stretch of the search for the lowest path, which is many r²SCAN relaxations and elastic bands, in our DFT code (127 atoms): 72 s on one H100.", "r²SCAN single points at the full cutoff, on the fine mesh with a search for lower electronic states, and on the coarse mesh, in our DFT code, 7 runs (127 to 128 atoms): 33 to 53 s each on one H100.", "single points in PBEsol, RPBE, optB86b-vdW, in our DFT code, 2 runs (127 to 128 atoms): 12 to 33 s each on one H100.", "a search for single sites' forms with the learned potential PET-OMat-S 1.0, which only proposes structures, 2 runs (127 to 128 atoms): 63 to 288 s each on 4 vCPUs (AMD EPYC).", "r²SCAN relaxations of one site, in our DFT code, 2 runs (127 to 128 atoms): 82 to 174 s each on 8 vCPUs (AMD EPYC, AMD EPYC 9755)."]}